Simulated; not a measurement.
{"formula": "Y3In3ZrSe8", "space_group": "R-3m", "property": "effective masses", "method": {"name": "r²SCAN+rVV10 without spin–orbit coupling or phonons, as the bare bands' conductivity masses, averaged over each edge's carriers at 300 K", "program": "The DFT code and BoltzTraP2 26.3.1"}, "notes": ["A carrier's mass is the harmonic mean over directions.", "The distance to the next band is the least at one k-point, among the states within 0.1 eV of the edge.", "Spin–orbit coupling on its heavy atoms can change the masses markedly.", "Coordinates of k are in the reciprocal axes of the conventional cell."], "caution": "Some of these results are doubtful; see the notes after them.", "structure": {"cell": {"a": 8.073, "c": 22.926}, "sites": [["Y", "9d", 0.5, 0, 0.5], ["In", "9e", 0.5, 0, 0], ["Zr", "3b", 0, 0, 0.5], ["Se", "6c", 0, 0, 0.2372], ["Se", "18h", 0.1591, 0.8409, 0.5689]], "relaxed_in": "r²SCAN+rVV10", "starting_structure": "a calculated one from the Alexandria database"}, "values": {"electron_mass_mₑ": 0.72, "electron_masses_by_direction_mₑ": {"in the ab plane": 0.49, "along c": 22}, "electron_density_of_states_mass_mₑ": 1.3, "effective_density_of_conduction_states_at_300_K_per_cm3": 3.6e+19, "conduction_bottom_at": "zone-boundary point k = (0, 0, 1.5)", "distance_to_the_next_conduction_band_eV": 0.19, "hole_mass_mₑ": 0.24, "hole_masses_by_direction_mₑ": {"in the ab plane": 0.41, "along c": 0.13}, "hole_density_of_states_mass_mₑ": 0.27, "effective_density_of_valence_states_at_300_K_per_cm3": 3.5e+18, "valence_top_at": "zone-boundary point k = (0, 0, 1.5)", "distance_to_the_next_valence_band_eV": 0.78}, "ground_state": {"method": "r²SCAN+rVV10", "program": "dft", "energy_above_hull_meV_per_atom": 34, "magnetic_order": "none"}, "notes_on_the_results": {"notes": ["The gap of these bands, 0.20 eV, is well under HSE06's with spin–orbit coupling, 0.49, so a light band's mass is probably too light.", "The remaining notes are on the crystal's structure and ground state.", "In r²SCAN+rVV10, a gap as narrow as this crystal's is often half the real one, or less."], "on_the_method": {"known_error": "These bands' gap is far from HSE06's, which our tests don't cover, and a light band's mass can then be off by a factor of two or more."}}, "run_times": {"this_property": ["r²SCAN+rVV10 single point with band energies, 6 runs (15 atoms, 4×4×4 k-mesh): from 9 s (bands at 19 k-points) to 42 s (bands at 320 k-points) on 16 vCPUs (AMD EPYC), summing to 2.2 min.", "BoltzTraP2, band interpolation and Boltzmann transport (15 atoms, 4 bands, 294 irreducible k-points): 9 s on 4 vCPUs (AMD EPYC).", "Together these used 37 vCPU-minutes."]}}